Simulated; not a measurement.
{"formula": "Y3Au5Al6", "space_group": "Pmmn", "property": "Bader charges", "method": {"name": "r²SCAN, with Bader's analysis of the density", "program": "our DFT code", "known_error": "In our tests on over 100 crystals, our DFT code's and VASP's mean charges of an element differed by 0.01 e in the median, and by about 0.3 e at most, in perchlorates, where our DFT code's match a calculation with all the electrons."}, "notes": ["Sites are numbered by element in the order of the structure's list, and are given only where an element's atoms differ by 0.05 e or more.", "A Bader charge is not an oxidation state: in a salt it's usually smaller, and in an alloy it also counts how the atoms share the space.", "Our own script averages the atoms' charges, and gives any maximum of the density on a bond between two like atoms of a non-metal or metalloid to those atoms.", "Electrons between the atoms, as in an electride, count as an atom's unless the density has a maximum there.", "The values leave out spin–orbit coupling."], "structure": {"origin_choice": 2, "cell": {"a": 4.304, "b": 12.867, "c": 9.611}, "sites": [["Y", "2a", 0.25, 0.25, 0.2499], ["Y", "4e", 0.25, 0.5545, 0.2445], ["Au", "2a", 0.25, 0.25, 0.7977], ["Au", "4e", 0.25, 0.1295, 0.5312], ["Au", "4e", 0.25, 0.5935, 0.8647], ["Al", "2b", 0.25, 0.75, 0.0356], ["Al", "2b", 0.25, 0.75, 0.4288], ["Al", "4e", 0.25, 0.0956, 0.9833], ["Al", "4e", 0.25, 0.5714, 0.5928]], "relaxed_in": "r²SCAN", "starting_structure": "a calculated one from the Alexandria database"}, "values": {"mean_charges_e": {"Y": 1.72, "Au": -2.81, "Al": 1.48}, "charges_of_unlike_sites_e": {"Y1": 1.81, "Y2": 1.67, "Au1": -2.26, "Au2": -2.67, "Au3": -3.22, "Al1": 1.56, "Al2": 1.32, "Al3": 1.42, "Al4": 1.59}, "mean_basin_volumes_Å3": {"Y": 15.5, "Au": 32.5, "Al": 9.5}}, "ground_state": {"method": "r²SCAN", "program": "our DFT code", "energy_above_hull_meV_per_atom": 7, "magnetic_order": "none"}, "run_times": {"this_property": ["Our DFT code, r²SCAN single point with Bader charges (28 atoms, 162 k-points): 40 s on 16 vCPUs (Intel Xeon)."]}}